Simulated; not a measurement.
{"formula": "CoCO3", "space_group": "R-3c", "property": "relaxed structure and ground state", "method": {"name": "MS2", "program": "VASP 6.6.1", "in_general": "The crystal is relaxed with density functional theory in VASP, a plane-wave PAW code, using MS2, a meta-GGA functional, with spin. DFT starts from a learned potential's guess (PET-MAD or PET-OMat) where that lies near the starting structure, and from the starting structure too where the guess goes far. A few collinear magnetic orders are tried wherever a moment survives, and the relaxation keeps the starting symmetry unless such an order lowers it. All this is at 0 K, for perfectly ordered crystals, without zero-point energy, spin–orbit coupling, a Hubbard U or long-range dispersion forces. VASP gives the energies, forces and stresses, and our own optimiser moves the atoms and the cell, with the stress corrected for the finite cutoff. In our tests, runs on one structure settled in states up to 0.17 eV per atom apart, and volumes were up to 8% too small."}, "structure": {"cell": {"a": 4.667, "c": 14.792}, "sites": [["Co", "6b", 0, 0, 0], ["C", "6a", 0, 0, 0.25], ["O", "18e", 0.2757, 0, 0.25]], "relaxed_in": "MS2", "starting_structure": "a measured one from the Crystallography Open Database", "before_relaxation": {"space_group": "R-3c", "cell": {"a": 4.662, "c": 14.963}, "sites": [["Co", "6b", 0, 0, 0], ["C", "6a", 0, 0, 0.25], ["O", "18e", 0.2766, 0, 0.25]]}}, "values": {"volume_Å3_per_atom": 9.3, "density_g_per_cm3": 4.25, "formation_energy_eV_per_atom": -1.28, "band_gap_eV": 1.96, "least_direct_gap_eV": 2.18, "magnetic_order": "antiferromagnetic", "net_spin_moment_μB_per_formula_unit": 0.0, "largest_atomic_spin_moment_μB": 2.56}, "measured": ["Measured at an unlisted temperature: a = 4.662 Å and c = 14.963 Å (Pertlik, Acta Crystallographica C, 1986; COD 9007713). The relaxed volume is 0.9% smaller. In the measured cell, the relaxed fractional coordinates put every atom within 0.01 Å of its measured place."], "notes_on_the_results": {"notes": ["Relaxed CoCO₃: space group R-3c, 10 atoms in the primitive cell, 9.30 Å³ per atom, 4.25 g/cm³", "Neighbours: Co has 6 O at 2.10 Å [CoO₆ octahedron]. C has 3 O at 1.29 Å. O has 1 C at 1.29 Å and 2 Co at 2.10 Å. The shortest Co–Co distance is 3.65 Å.", "Formation energy: −1.280 eV per atom, from ferromagnetic fcc Co (space group Fm-3m, not its usual form), graphite (space group P6_3/mmc) and O₂ molecules.", "Magnetism: antiferromagnetic, with no net moment. Spins are opposed in all of the Co–Co pairs at 3.65 Å and in none at 4.67 Å. The spins form alternating (001) layers, 2.5 Å apart. The moments within atomic spheres, whose radii are about 0.4 of each atom's shortest bond and so grow with it, are Co ±2.56 μB.", "This is the lowest state found from seven collinear starts. On the structure relaxed from parallel spins, rougher runs with fewer k-points give the states these energies in meV per Co, by the share of Co–Co pairs that are opposed: this order (all at 3.65 Å and none at 4.67 Å), −16.9; 2/3 at 3.65 Å and 2/3 at 4.67 Å, −14.5; 1/3 at 3.65 Å and 2/3 at 4.67 Å, −12.4; half at 3.65 Å and 2/3 at 4.67 Å, −9.8; parallel, 0. With the full k-points, and relaxed only where that promised a gain, this state lies 16.9 meV per Co below parallel spins. Relaxing this order promised next to no gain, so its structure is the one to which the parallel start relaxed. The list leaves out further states, from −9.2 up.", "Band gap (MS2): 1.96 eV, indirect, from the zone-boundary point k = (0, 0.5, 1) to the zone-boundary point k = (0, 0, 1.5). The least direct gap is 2.18 eV, at the zone-boundary point k = (0, 0.5, 1). Here k is in the reciprocal axes of the conventional cell."]}, "run_times": {"this_calculation": ["VASP, MS2 single point, 9 runs: from 95 s (10 atoms, 4×4×4 k-mesh, light settings) to 11 min (20 atoms, 32 k-points, spin-polarised, light settings) on 4 vCPUs, summing to 52 min.", "VASP, MS2 single point (10 atoms, 245 k-points, spin-polarised): 3.2 min on 16 vCPUs (Intel Xeon).", "The learned potential PET-OMat, finite-difference Hessian to precondition DFT's relaxation (10 atoms): 6 s on 4 vCPUs (Intel Xeon).", "VASP, MS2 relaxation (10 atoms, 4×4×4 k-mesh, spin-polarised, 4 steps): 5.2 min on 16 vCPUs (AMD EPYC).", "VASP, MS2 single point with band energies (10 atoms, 245 k-points, bands at 210 k-points, spin-polarised): 9.1 min on 16 vCPUs (Intel Xeon).", "Together these used 8.2 vCPU-hours."]}}